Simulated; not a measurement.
{"formula": "Sc2Pt2In3Ga", "space_group": "Cm", "property": "electric field gradients and quadrupole couplings", "method": {"name": "r²SCAN", "program": "dft", "known_error": "These runs use's own PAW data, which differ from the ground state's."}, "notes": ["The gradients are for atoms at rest. Vzz is the tensor's principal value of largest size. A coupling is the size of eQVzz/h, for the isotope's tabulated quadrupole moment Q (Stone, IAEA, INDC(NDS)-0833, 2021). A site's number counts its element's sites in the structure's order.", "Spin–orbit coupling is left out, which can move the gradients at and beside Pt and In. In our tests it moved some heavy elements' by next to nothing, and Bi's in Bi₂Se₃ by over half."], "caution": "Some of these results are doubtful; see the notes after them.", "values": {"sites": {"Sc1": {"Vzz_1e21_V_per_m2": -3.69, "asymmetry": 0.93, "isotope": "45Sc", "quadrupole_coupling_size_MHz": 19.6, "highest_NQR_line_MHz": 3.81}, "Sc2": {"Vzz_1e21_V_per_m2": 3.69, "asymmetry": 0.71, "isotope": "45Sc", "quadrupole_coupling_size_MHz": 19.6, "highest_NQR_line_MHz": 3.99}, "Pt1": {"Vzz_1e21_V_per_m2": 11.8, "asymmetry": 0.09, "Vzz_axis": "at 65° to its shortest bond (to Ga)"}, "Pt2": {"Vzz_1e21_V_per_m2": 11.0, "asymmetry": 0.35, "Vzz_axis": "along c"}, "In1": {"Vzz_1e21_V_per_m2": 6.34, "asymmetry": 0.48, "isotope": "115In", "quadrupole_coupling_size_MHz": 118, "highest_NQR_line_MHz": 19.4}, "In2": {"Vzz_1e21_V_per_m2": 4.76, "asymmetry": 0.86, "isotope": "115In", "quadrupole_coupling_size_MHz": 88.8, "highest_NQR_line_MHz": 13.9}, "In3": {"Vzz_1e21_V_per_m2": 4.48, "asymmetry": 0.5, "isotope": "115In", "quadrupole_coupling_size_MHz": 83.6, "highest_NQR_line_MHz": 13.7}, "Ga": {"Vzz_1e21_V_per_m2": 5.81, "asymmetry": 0.44, "isotope": "69Ga", "quadrupole_coupling_size_MHz": 24.0, "highest_NQR_line_MHz": 12.4}}}, "structure": {"cell": {"a": 10.085, "b": 4.3, "c": 7.265, "beta": 91.18}, "sites": [["Sc", "2a", 0, 0, 0], ["Sc", "2a", 0.1563, 0, 0.5378], ["Pt", "2a", 0.2773, 0, 0.9842], ["Pt", "2a", 0.8606, 0, 0.5176], ["In", "2a", 0.4342, 0, 0.2987], ["In", "2a", 0.4556, 0, 0.71], ["In", "2a", 0.708, 0, 0.2053], ["Ga", "2a", 0.7201, 0, 0.8059]], "relaxed_in": "r²SCAN", "starting_structure": "a calculated one from the Open Quantum Materials Database"}, "ground_state": {"method": "r²SCAN", "program": "dft", "energy_above_hull_meV_per_atom": 42, "magnetic_order": "none"}, "notes_on_the_results": {"notes": ["By Löwdin's projections in the DFT code, Pt1's d orbitals hold 9.02 electrons, and dxy + dx²−y² − (dxz + dyz)/2 − dz² is 0.00, with z along the axis of Vzz; Pt2's d orbitals hold 9.04 electrons, and dxy + dx²−y² − (dxz + dyz)/2 − dz² is +0.03, with z along the axis of Vzz. These counts move charge from anions to cations, so they compare only between sites with like neighbours, and to about 0.03 electron. A positive imbalance makes Vzz more positive, but uneven p orbitals, which aren't counted, often outweigh it.", "The gradient at Pt1 and Pt2 is what is left of large parts that cancel.", "At Sc1, Sc2, In1, In2, In3 and Ga, a coarser mesh of k-points may change the gradient by up to a quarter, or by 0.04 × 10²¹ V/m² where it is small.", "We haven't compared a gradient at Pt1 and Pt2 with measurement, so the known error doesn't cover it.", "Where the asymmetry is near 1, Vzz's sign and axis say little."]}, "run_times": {"this_property": ["r²SCAN single point with electric field gradients (8 atoms, 2,560 k-points): 54 s on 16 vCPUs (Intel Xeon).", "r²SCAN single point with electric field gradients on a coarser k-mesh as a check (8 atoms, 1,344 k-points): 1.7 min on 4 vCPUs (Intel Xeon).", "r²SCAN single point (8 atoms, 576 k-points): 22 s on 16 vCPUs (AMD EPYC).", "Together these used 27 vCPU-minutes."]}}